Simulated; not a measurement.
{"material": "amorphous Sn₀.₆Si₀.₄O₂ on 4H-SiC", "family": "amorphous insulators on GaN and silicon carbide", "design": {"channel": "4H-SiC", "host": "Sn", "guest": "Si", "share": 0.4, "nitrogen": 0}, "what": "one cell of amorphous Sn₀.₆Si₀.₄O₂", "formula": "Sn22O74Si15", "method": "Quenched from the melt with the learned potential PET-MAD, which also gave the vibrations, and relaxed with its cell in r²SCAN (our DFT code). The gap with vibrations is from one snapshot, so its difference from the gap at rest is noisy. A gap is at Γ. It passes over one filled level for every 20 anions, and up to as many empty ones that are spread over fewer than ten atoms. The optical permittivity is from r²SCAN in VASP.", "check_against_measurements": {"summary": "Barriers for holes were compared with 18 photoemission values from three groups, mostly of simple oxides on GaN. A change of insulator within one group's values was 0.63 eV off, against 1.03 eV for predicting no change, but among the metal oxides alone it was hardly better than predicting no change. Barriers for electrons failed the same check (1.6 eV off, no better than no change), and oxynitrides, the interface's own dipole and the other properties are unchecked.", "properties": {"barrier for holes": {"bar": "missed, with an error in a change of 0.63 eV, where 0.5 was allowed and predicting no change gives 1.03", "least_change_taken_as_resolved": "0.65 eV"}}, "failed": {"barrier for electrons": "an error in a change of 1.63 eV, against a bar of 0.50 and 1.60 for predicting no change"}}, "known_limit": "Against 12 measured cases on GaN and SiC, ten of this method's conduction edges were within about 0.8 eV, as often high as low. MgO's was about 3 eV too low, and that of an oxide of Al and Ti 1.5 eV too high. So a change in the barrier for electrons between insulators was no better than predicting none.", "caveats": ["By our own rule, a cell is partly crystallised if its cations' strongest Bragg peak is over half a perfect crystal's. Glassy ones have 0.15 to 0.4 of it, and some lie between.", "The hybrid's gaps of these glasses can miss those of real films by about 2 eV either way. Silica's is 9.9 eV against a measured 8.9 (Afanas'ev and Stesmans, 2000), and MgO's barriers on GaN are 2.3 eV for holes and 0.1 for electrons, against a measured 1.2 and 2.8 (Supardan and colleagues, 2019)."], "quench_ps": 14.1, "partly_crystallised": false, "density_g_cm3": 3.898, "optical_permittivity_zz": 2.723, "gap_ev": {"r2scan": 2.538, "hse06": 3.661, "dielectric_dependent_pbe0": 5.583, "dielectric_dependent_pbe0_with_vibrations": 5.306}, "cations": {"Si": {"anions_around": 4.0, "median_bond_angstrom": 1.626}, "Sn": {"anions_around": 4.727, "median_bond_angstrom": 1.974}}, "largest_force_left_ev_angstrom": 0.065, "structure_from_learned_potential": {"lattice_angstrom": [[12.262, 0.0, 0.0], [0.0, 12.262, 0.0], [0.0, 0.0, 12.262]], "sites_fractional": [["Si", 0.1476, 0.6897, 0.5416], ["O", 0.7042, 0.7056, 0.7968], ["Sn", 0.8826, 0.8852, 0.9399], ["O", 0.9005, 0.6205, 0.4258], ["O", 0.5697, 0.7087, 0.9614], ["Si", 0.6226, 0.0162, 0.5533], ["Si", 0.3089, 0.081, 0.8357], ["O", 0.6871, 0.6913, 0.3608], ["O", 0.455, 0.5861, 0.4291], ["O", 0.8025, 0.9954, 0.2191], ["O", 0.9354, 0.4135, 0.4238], ["Sn", 0.4021, 0.9815, 0.4267], ["Sn", 0.0613, 0.5126, 0.4046], ["O", 0.2408, 0.6923, 0.4494], ["O", 0.6666, 0.4452, 0.363], ["O", 0.0416, 0.7646, 0.5099], ["O", 0.1917, 0.8092, 0.0152], ["O", 0.7892, 0.4013, 0.8658], ["O", 0.0641, 0.6049, 0.2672], ["Si", 0.3449, 0.2399, 0.3971], ["O", 0.3841, 0.9083, 0.0296], ["O", 0.3819, 0.3473, 0.0444], ["Si", 0.4296, 0.8169, 0.2682], ["Sn", 0.583, 0.6066, 0.7118], ["O", 0.6898, 0.1581, 0.878], ["O", 0.9024, 0.4064, 0.6479], ["O", 0.6168, 0.5624, 0.5583], ["O", 0.0445, 0.4448, 0.8386], ["O", 0.4947, 0.2651, 0.8681], ["O", 0.3814, 0.9404, 0.2734], ["Sn", 0.6433, 0.3338, 0.8408], ["Sn", 0.5454, 0.0939, 0.9214], ["O", 0.825, 0.9329, 0.7945], ["O", 0.5467, 0.1605, 0.0659], ["O", 0.8936, 0.0307, 0.9992], ["Sn", 0.5298, 0.8448, 0.0361], ["Si", 0.6191, 0.2584, 0.1154], ["O", 0.2486, 0.2297, 0.4886], ["Sn", 0.8206, 0.967, 0.373], ["O", 0.816, 0.5112, 0.1884], ["O", 0.9882, 0.2003, 0.1572], ["O", 0.6012, 0.7606, 0.6237], ["Sn", 0.8568, 0.1145, 0.1305], ["Si", 0.9002, 0.3446, 0.5318], ["O", 0.4278, 0.1395, 0.4116], ["O", 0.7059, 0.2504, 0.7023], ["Si", 0.9157, 0.746, 0.4772], ["Sn", 0.7882, 0.4478, 0.0418], ["Sn", 0.0957, 0.6897, 0.9734], ["Sn", 0.1738, 0.439, 0.9329], ["O", 0.4152, 0.3563, 0.3979], ["Si", 0.3745, 0.2974, 0.9252], ["O", 0.849, 0.0748, 0.6103], ["O", 0.7771, 0.3025, 0.5058], ["Sn", 0.9263, 0.3495, 0.7978], ["Sn", 0.2127, 0.0996, 0.576], ["Si", 0.0175, 0.3142, 0.0965], ["O", 0.6152, 0.9544, 0.9604], ["Sn", 0.3948, 0.3574, 0.2044], ["O", 0.9808, 0.2403, 0.5427], ["O", 0.9931, 0.7842, 0.8914], ["O", 0.2574, 0.1268, 0.7251], ["O", 0.4762, 0.8143, 0.3985], ["O", 0.0286, 0.4179, 0.18], ["O", 0.2998, 0.2467, 0.2714], ["O", 0.9197, 0.1905, 0.805], ["O", 0.5809, 0.4768, 0.8019], ["O", 0.3848, 0.5126, 0.2179], ["O", 0.5683, 0.3397, 0.5726], ["O", 0.3438, 0.7929, 0.8585], ["O", 0.6682, 0.9881, 0.6786], ["O", 0.6407, 0.1427, 0.5272], ["O", 0.6504, 0.354, 0.0195], ["Sn", 0.5382, 0.4452, 0.4565], ["O", 0.9119, 0.3458, 0.0202], ["O", 0.6926, 0.9431, 0.4665], ["Sn", 0.7742, 0.5577, 0.3355], ["O", 0.7455, 0.5812, 0.9709], ["O", 0.1645, 0.5447, 0.0668], ["O", 0.2385, 0.9804, 0.8871], ["O", 0.8379, 0.7681, 0.5835], ["O", 0.8886, 0.8267, 0.3776], ["O", 0.5001, 0.9759, 0.5532], ["O", 0.741, 0.2211, 0.1528], ["O", 0.1929, 0.6029, 0.8683], ["O", 0.4237, 0.6205, 0.6945], ["O", 0.0968, 0.5668, 0.5515], ["O", 0.3037, 0.3863, 0.8553], ["O", 0.1921, 0.7321, 0.659], ["Si", 0.2864, 0.8724, 0.9483], ["Sn", 0.571, 0.7022, 0.4687], ["O", 0.3146, 0.1791, 0.9253], ["O", 0.3417, 0.7244, 0.2465], ["O", 0.0623, 0.0534, 0.5892], ["O", 0.5365, 0.8098, 0.1896], ["Si", 0.6721, 0.2616, 0.5728], ["O", 0.9808, 0.6195, 0.0666], ["Sn", 0.295, 0.6769, 0.7633], ["Si", 0.9553, 0.1105, 0.541], ["Sn", 0.7376, 0.835, 0.6867], ["Si", 0.6986, 0.6945, 0.9356], ["O", 0.5518, 0.3154, 0.211], ["O", 0.2102, 0.4679, 0.3646], ["O", 0.1251, 0.3104, 0.0212], ["O", 0.9266, 0.0765, 0.4157], ["Si", 0.0554, 0.5452, 0.1515], ["O", 0.267, 0.9686, 0.5077], ["O", 0.7644, 0.7935, 0.9924], ["Sn", 0.3106, 0.5936, 0.3374], ["Sn", 0.7921, 0.1024, 0.7584], ["O", 0.4355, 0.041, 0.8197]]}, "structure_after_r2scan": {"lattice_angstrom": [[12.475, -0.069, 0.629], [-0.069, 12.011, -0.304], [0.629, -0.304, 12.028]], "sites_fractional": [["Si", 0.1498, 0.6715, 0.523], ["O", 0.6973, 0.6978, 0.794], ["Sn", 0.8706, 0.8846, 0.9302], ["O", 0.873, 0.5924, 0.4401], ["O", 0.5576, 0.6991, 0.9684], ["Si", 0.6376, 0.0225, 0.5481], ["Si", 0.291, 0.0944, 0.8634], ["O", 0.6841, 0.6981, 0.349], ["O", 0.4491, 0.6163, 0.4653], ["O", 0.8151, 0.981, 0.2268], ["O", 0.9872, 0.3839, 0.4034], ["Sn", 0.4085, 0.999, 0.4501], ["Sn", 0.104, 0.4836, 0.3621], ["O", 0.2335, 0.7057, 0.4177], ["O", 0.6601, 0.4368, 0.3503], ["O", 0.0293, 0.7203, 0.5204], ["O", 0.1827, 0.8061, 0.0261], ["O", 0.7899, 0.3984, 0.8633], ["O", 0.058, 0.6033, 0.2702], ["Si", 0.3337, 0.2589, 0.4438], ["O", 0.376, 0.8989, 0.0301], ["O", 0.3789, 0.3731, 0.0634], ["Si", 0.4551, 0.842, 0.27], ["Sn", 0.5787, 0.6033, 0.7102], ["O", 0.6797, 0.163, 0.8631], ["O", 0.9212, 0.41, 0.6331], ["O", 0.6209, 0.5716, 0.5482], ["O", 0.0486, 0.4381, 0.8218], ["O", 0.4927, 0.2719, 0.8758], ["O", 0.3798, 0.9513, 0.2975], ["Sn", 0.6447, 0.3344, 0.8369], ["Sn", 0.5336, 0.0932, 0.8986], ["O", 0.819, 0.9341, 0.7886], ["O", 0.5422, 0.1389, 0.0554], ["O", 0.8774, 0.0344, 0.9918], ["Sn", 0.5252, 0.8529, 0.0223], ["Si", 0.605, 0.2401, 0.1162], ["O", 0.2298, 0.2347, 0.5335], ["Sn", 0.8426, 0.9403, 0.3746], ["O", 0.8164, 0.5094, 0.1823], ["O", 0.9724, 0.2023, 0.1546], ["O", 0.5867, 0.7713, 0.6393], ["Sn", 0.8455, 0.1096, 0.1386], ["Si", 0.9238, 0.3379, 0.5156], ["O", 0.4207, 0.1611, 0.4446], ["O", 0.7148, 0.2593, 0.6855], ["Si", 0.9083, 0.7181, 0.4826], ["Sn", 0.7767, 0.4423, 0.0403], ["Sn", 0.0859, 0.6954, 0.9695], ["Sn", 0.1657, 0.4372, 0.9173], ["O", 0.3858, 0.3805, 0.4728], ["Si", 0.3743, 0.3123, 0.9426], ["O", 0.8541, 0.0529, 0.5922], ["O", 0.8004, 0.3152, 0.4865], ["Sn", 0.9286, 0.3494, 0.7808], ["Sn", 0.2028, 0.099, 0.614], ["Si", 0.0028, 0.3127, 0.086], ["O", 0.5921, 0.94, 0.901], ["Sn", 0.3839, 0.3641, 0.2243], ["O", 0.9834, 0.2229, 0.5365], ["O", 0.9916, 0.7879, 0.8897], ["O", 0.2221, 0.1389, 0.7688], ["O", 0.4938, 0.8353, 0.3988], ["O", 0.02, 0.4198, 0.1732], ["O", 0.2929, 0.2648, 0.3188], ["O", 0.9188, 0.1878, 0.7858], ["O", 0.5911, 0.4801, 0.8047], ["O", 0.4601, 0.4955, 0.2855], ["O", 0.5848, 0.3471, 0.5561], ["O", 0.3213, 0.8092, 0.8394], ["O", 0.6673, 0.001, 0.6781], ["O", 0.6706, 0.1445, 0.5074], ["O", 0.643, 0.3439, 0.0269], ["Sn", 0.5278, 0.4544, 0.4512], ["O", 0.903, 0.3424, 0.0157], ["O", 0.7022, 0.9276, 0.4659], ["Sn", 0.7638, 0.5565, 0.3351], ["O", 0.7381, 0.582, 0.9799], ["O", 0.1508, 0.548, 0.0533], ["O", 0.2274, 0.9933, 0.9258], ["O", 0.8253, 0.7673, 0.5863], ["O", 0.9058, 0.7959, 0.3762], ["O", 0.5132, 0.9955, 0.5588], ["O", 0.7203, 0.2044, 0.1551], ["O", 0.1821, 0.6044, 0.8528], ["O", 0.4216, 0.5998, 0.7138], ["O", 0.1398, 0.5357, 0.5106], ["O", 0.3128, 0.3939, 0.8665], ["O", 0.1952, 0.7142, 0.6391], ["Si", 0.2767, 0.8752, 0.956], ["Sn", 0.576, 0.7231, 0.4754], ["O", 0.311, 0.1942, 0.9556], ["O", 0.3996, 0.7264, 0.2325], ["O", 0.0627, 0.038, 0.592], ["O", 0.5546, 0.8689, 0.1769], ["Si", 0.6891, 0.2729, 0.5536], ["O", 0.972, 0.632, 0.0764], ["Sn", 0.2902, 0.6793, 0.7474], ["Si", 0.9689, 0.0899, 0.5295], ["Sn", 0.7211, 0.8398, 0.6969], ["Si", 0.6866, 0.687, 0.9354], ["O", 0.5249, 0.2861, 0.2193], ["O", 0.2521, 0.4848, 0.2809], ["O", 0.1113, 0.3054, 0.0013], ["O", 0.9601, 0.0436, 0.4017], ["Si", 0.0422, 0.5514, 0.1475], ["O", 0.2844, 0.9699, 0.5556], ["O", 0.7427, 0.8003, 0.9843], ["Sn", 0.3497, 0.6132, 0.3386], ["Sn", 0.792, 0.1038, 0.743], ["O", 0.4121, 0.054, 0.8144]]}, "run_times": ["r²SCAN and HSE06 on the channel's crystal in our DFT code (8 atoms): 8 s on 16 vCPUs (Intel Xeon).", "melt, quench and vibrations of the glass with PET-MAD, 6 runs (111 atoms): 2,092 to 2,720 s each on 4 vCPUs (AMD EPYC).", "r²SCAN relaxation of the glass in our DFT code, 6 runs (111 atoms): 182 to 500 s each on 16 vCPUs (AMD EPYC, Intel Xeon).", "levels of the glass in our DFT code, once with HSE06 and twice with dielectric-dependent PBE0, 6 runs (111 atoms): 338 to 710 s each on 16 vCPUs (AMD EPYC, Intel Xeon).", "melt and quench of the insulator on the channel with PET-MAD, 10 runs (285 atoms): 977 to 1,738 s each on 16 vCPUs (AMD EPYC, Intel Xeon).", "r²SCAN relaxation of the stack in our DFT code, 10 runs (381 atoms): 234 to 699 s each on 16 vCPUs (Intel Xeon)."]}